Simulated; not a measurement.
{"formula": "Fe3Rh", "space_group": "Fm-3m", "property": "orbital make-up of the electronic states", "method": {"name": "r²SCAN, with Löwdin's projections of the states", "program": "our DFT code", "known_error": "In our tests on 61 crystals, our DFT code and VASP agreed within 0.05 eV on a centre and 1 point on a share nine times in ten, but another choice of orbitals often changes a share by 10 to 60% of itself, and typically moves a centre by 0.1 eV, or by 0.3 for an early metal's d and 0.7 for a metal's p."}, "notes": ["Our DFT code projects the states on free atoms' orbitals, made orthogonal by Löwdin's method, and our own script averages over energy, so counts and shares are approximate.", "A shell's centre is the mean energy of the middle 80% of its filled states, over all its element's atoms, and its marks are the means around their 10% and 90% points. Its count includes its share of the bonds, so a formally empty shell has one too.", "Energies are from the Fermi level, and states are counted down to −12 eV. A shell may have gaps between its marks, so its centre is a mean and needn't be a level. Weight in a distant band can pull a mark far out, and the centre too.", "Densities of states are of both spins, and are converged to about 5%, except beside narrow peaks and in dips. Those at the Fermi level are averaged over about 0.1 eV, so beside a steep edge they take in its tail.", "The rest of the states lies in shells that aren't named, such as most elements' outer s, or in no orbital, as between the atoms. Most metals' empty p shells aren't projected on, so their neighbours' counts and shares take in part of that weight.", "The remaining notes are on the crystal's structure and ground state.", "r²SCAN puts the magnetic metals Cr, Fe and Co too low in energy beside many of their compounds, so one that has been made can seem unstable, most of all where that element is among its competing phases.", "r²SCAN can give a metal moments that are too large, or that the real one lacks, and can choose the wrong order."], "caution": "The crystal's structure or ground state is in some doubt; see the notes after the results.", "structure": {"cell": {"a": 5.862}, "sites": [["Fe", "4a", 0, 0, 0], ["Fe", "8c", 0.25, 0.25, 0.25], ["Rh", "4b", 0.5, 0.5, 0.5]], "relaxed_in": "r²SCAN", "starting_structure": "a calculated one from the Open Quantum Materials Database"}, "values": {"filled_shells": {"Fe 3d": {"electrons_per_atom": 6.7, "centre_eV": -2.72, "lower_mark_eV": -4.9, "upper_mark_eV": -0.8}, "Rh 4d": {"electrons_per_atom": 8.4, "centre_eV": -3.21, "lower_mark_eV": -5.2, "upper_mark_eV": -1.2}}, "states_at_the_fermi_level_per_eV_per_atom": 0.28, "mean_states_per_eV_per_atom_in_ranges_from_the_fermi_level": {"−1.5 to 0 eV": 1.23, "−0.3 to 0 eV": 0.36, "0 to 0.3 eV": 0.35, "0 to 1.5 eV": 0.72}, "shares_at_the_fermi_level_percent": {"Fe 3d": 64, "Rh 4d": 17, "the rest": 20}, "states_at_the_fermi_level_per_eV_per_atom_of_its_element": {"Fe 3d": 0.24, "Rh 4d": 0.19}}, "ground_state": {"method": "r²SCAN", "program": "our DFT code", "energy_above_hull_meV_per_atom": 23, "magnetic_order": "ferromagnetic"}, "notes_on_the_results": {"notes": ["Within 1.5 eV of the Fermi level the density of states, per eV and atom and averaged over about 0.1 eV, is highest (1.94) at −1.35 eV. It stays above half of that from −1.63 to −0.43 eV, which reaches beyond those 1.5 eV. Within 1.5 eV of the Fermi level it is lowest (0.28) at +0.40 eV.", "The remaining notes are on the crystal's structure and ground state.", "The crystal lies 23 meV per atom above another structure of this formula, one from Alexandria in space group P4/mmm.", "The ground state leaves out spin–orbit coupling, which is strong on Rh, and can change or remove the moments, and with them the order and any gap."]}, "run_times": {"this_property": ["Our DFT code, r²SCAN single point with density of states (4 atoms, 11×11×11 k-mesh, 19×19×19 k-mesh for the density of states, spin-polarised): 38 s on 4 vCPUs (Intel Xeon)."]}}